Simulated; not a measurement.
{"formula": "Ga3Bi", "space_group": "P4mm", "property": "electric field gradients and quadrupole couplings", "method": {"name": "r²SCAN", "program": "dft", "known_error": "In our tests on 74 crystals, 83 quadrupole couplings of various elements lay typically 10% from the measured ones, and within 25% four times in five, though small ones can be far off."}, "notes": ["The gradients are for atoms at rest. Vzz is the tensor's principal value of largest size. A coupling is the size of eQVzz/h, for the isotope's tabulated quadrupole moment Q (Stone, IAEA, INDC(NDS)-0833, 2021, and for Bi arXiv:2503.19488). A site's number counts its element's sites in the structure's order. The gradients are calculated with harder PAW data than usual, which can change the gradients at elements other than Bi by about a tenth.", "Spin–orbit coupling is left out, which can move the gradients at and beside Bi. In our tests it moved some heavy elements' by next to nothing, and Bi's in Bi₂Se₃ by over half."], "caution": "Some of these results are doubtful; see the notes after them.", "values": {"sites": {"Ga1": {"Vzz_1e21_V_per_m2": -1.84, "asymmetry": 0.0, "isotope": "69Ga", "quadrupole_coupling_size_MHz": 7.61, "highest_NQR_line_MHz": 3.81}, "Ga2": {"Vzz_1e21_V_per_m2": -1.2, "asymmetry": 0.44, "isotope": "69Ga", "quadrupole_coupling_size_MHz": 4.97, "highest_NQR_line_MHz": 2.56}, "Bi": {"Vzz_1e21_V_per_m2": 3.43, "asymmetry": 0.0, "Vzz_axis": "along c", "isotope": "209Bi", "quadrupole_coupling_size_MHz": 35.0, "highest_NQR_line_MHz": 5.83}}}, "structure": {"cell": {"a": 3.932, "c": 5.858}, "sites": [["Ga", "1a", 0, 0, 0], ["Ga", "2c", 0.5, 0, 0.3213], ["Bi", "1b", 0.5, 0.5, 0.705]], "relaxed_in": "r²SCAN", "starting_structure": "a calculated one from the Alexandria database"}, "ground_state": {"method": "r²SCAN", "program": "dft", "energy_above_hull_meV_per_atom": 165, "magnetic_order": "none"}, "notes_on_the_results": {"notes": ["By Löwdin's projections, Bi's p orbital along the axis of Vzz holds 0.91 electrons, and the two across it 0.96 each on average. These counts move charge from anions to cations, so they compare only between sites with like neighbours, and to about 0.03 electron. In our tests an imbalance of under 0.2 electron followed the gradient poorly.", "At Ga1 and Ga2, a coarser mesh of k-points may change the gradient by up to a quarter, or by 0.04 × 10²¹ V/m² where it is small."]}, "run_times": {"this_property": ["r²SCAN single point with electric field gradients (4 atoms, 10,976 k-points, 800 eV cutoff): 78 s on 16 vCPUs (Intel Xeon).", "r²SCAN single point with electric field gradients (4 atoms, 4,356 k-points, 800 eV cutoff): 66 s on 4 vCPUs (Intel Xeon).", "r²SCAN single point (4 atoms, 2,304 k-points): 35 s on 4 vCPUs (Intel Xeon).", "Together these used 28 vCPU-minutes."]}}